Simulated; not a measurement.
{"formula": "C6H7N3O2", "space_group": "P2_1/c", "property": "spin–orbit splittings at the band edges", "method": {"name": "r²SCAN with spin–orbit coupling", "program": "dft", "known_error": "In our tests on 11 semiconductors with no atom heavier than tellurium, r²SCAN's split-off energies were typically 5% under the measured ones (in Carrier and Wei, arXiv:cond-mat/0403409), while its gaps are usually too narrow, and its spin splittings have had only one test against measurement (Sakano et al., arXiv:1205.3005)."}, "notes": ["The bands, and so the gap, were made self-consistent with spin–orbit coupling, with no atom moved.", "The crystal has an inversion, which with time reversal keeps every level twofold, so no band's spins are split.", "Coordinates of k are in the reciprocal axes of the conventional cell.", "The remaining notes are on the crystal's structure and ground state.", "In a crystal of molecules, the gap in r²SCAN+rVV10 was typically 35 to 45% narrower than by G₀W₀ in our tests."], "structure": {"cell": {"a": 4.447, "b": 10.563, "c": 14.013, "beta": 104.45}, "sites": [["C", "4e", 0.0059, 0.0271, 0.329], ["C", "4e", 0.0132, 0.0643, 0.232], ["C", "4e", 0.1953, 0.0865, 0.4078], ["C", "4e", 0.2233, 0.1566, 0.219], ["C", "4e", 0.4008, 0.1834, 0.3954], ["C", "4e", 0.4224, 0.2176, 0.2984], ["H", "4e", 0.1532, 0.0465, 0.6608], ["H", "4e", 0.2055, 0.5506, 0.4132], ["H", "4e", 0.193, 0.0617, 0.4824], ["H", "4e", 0.2317, 0.1831, 0.145], ["H", "4e", 0.3594, 0.0421, 0.8352], ["H", "4e", 0.2069, 0.6626, 0.6637], ["H", "4e", 0.3496, 0.69, 0.7885], ["O", "4e", 0.2431, 0.6679, 0.5274], ["O", "4e", 0.4495, 0.708, 0.9374], ["N", "4e", 0.1763, 0.507, 0.3469], ["N", "4e", 0.3842, 0.6911, 0.7198], ["N", "4e", 0.4238, 0.7572, 0.5199]], "relaxed_in": "r²SCAN+rVV10", "starting_structure": "a measured one from the Crystallography Open Database"}, "values": {"r²SCAN_gap_without_the_coupling_eV": 2.07, "r²SCAN_gap_with_the_coupling_eV": 2.07, "valence_top_at": "near k = (0.44, 0, −0.73)", "conduction_bottom_at": "Γ", "valence_spin_splitting_meV": 0, "valence_spin_splitting_coefficient_α_eV_Å": 0, "conduction_spin_splitting_meV": 0, "conduction_spin_splitting_coefficient_α_eV_Å": 0}, "ground_state": {"method": "r²SCAN+rVV10", "program": "dft", "energy_above_hull_meV_per_atom": 319, "magnetic_order": "none"}, "notes_on_the_results": {"notes": ["Without the coupling, neither edge is a threefold level that lies clear of the other bands, so no split-off energy is given."]}, "run_times": {"this_property": ["r²SCAN single point, 2 runs (72 atoms): 10 s (20 k-points) and 34 s (72 k-points) on 16 vCPUs (Intel Xeon).", "r²SCAN single point with band energies, 3 runs (72 atoms, 20 k-points): from 15 s (bands at 11 k-points) to 40 s (bands at 64 k-points) on 16 vCPUs (Intel Xeon), summing to 89 s.", "r²SCAN+SOC single point with band energies (72 atoms, 20 k-points, with a search for the band edges over many further k-points): 18 s on 16 vCPUs (AMD EPYC).", "Together these used 40 vCPU-minutes."]}}